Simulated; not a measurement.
{"material": "amorphous Ge₃₅As₅Se₆₀", "nominal_atomic_percent": {"As": 5.0, "Ge": 35.0, "Se": 60.0}, "how_its_cells_were_made": "A learned potential (a NEP) cooled 6 melts of about 100 atoms (starting temperature 1200 K) at 0.7 K/ps, under 0.3 GPa, and another, PET-MAD, annealed them. VASP, in r²SCAN+rVV10 without spin, then relaxed each glass's atoms and volume at 0 K. The melts were cooled under a load, which was chosen to bring six trial glasses near their measured densities. So fast a quench leaves more disorder than a real glass has, and the composition may really crystallise or unmix.", "cells": 6, "density": {"method": "The volume that VASP's r²SCAN+rVV10 gave after the learned potential's quench.", "known_error": "It was about 4% under the measured density in 32 chalcogenide glasses and films.", "g_per_cm3": 4.31}, "thermal_conductivity": {"method": "Calculated by the harmonic theory of Allen and Feldman, in r²SCAN+rVV10 without spin, by our plane-wave PAW DFT code. That relaxed each cell's atoms again at its volume, to 0.003 eV/Å, and found its force constants by perturbation theory, at 300 eV and Γ. They were interpolated to 4×4×4 wavevectors, with the long-ranged forces of the Born charges. A mode's diffusivity sums its couplings to the others by the heat flux, and we gave that sum's delta function a Gaussian's standard deviation of 0.41 to 0.43 meV, which is four spacings of the lower half of the modes. The modes have Bose–Einstein statistics, and the structure is frozen at every temperature. Anharmonicity, the long free paths of sound waves, any electrons' heat and a film's interfaces are left out.", "known_error": "It usually reads low, and it failed its check on changes. For about 35 chalcogenide glasses and films at room temperature, it gave a median of about 0.75 of the measured value, and 0.6 to 1.15 for eight in ten. Most bulk selenides read about 0.7, as did Ge₂Sb₂Te₅, the best-measured film, while one laboratory's films and two Te-rich glasses mostly read high. It followed the changes among bulk Ge–Ga–Se glasses, but among like tellurides it did worse than assuming none. Other temperatures are unchecked, and many such glasses soften or crystallise below 600 K.", "numerical_tests": "In tests on about ten chalcogenide cells, another k-point moved the value at 300 K by up to 4%, and the recommended 500 eV by about 1% at most. Leaving out the Born charges' forces lowered it by 2 to 6%. VASP's force constants, with our own sum, gave 7% more in one cell. Twice the atoms moved GeSe₂'s by −1 ± 3%.", "at_300_k_w_per_m_k": 0.163, "its_standard_error_over_the_cells": 0.002, "by_cell_at_300_k_w_per_m_k": {"1": 0.169, "2": 0.158, "3": 0.166, "4": 0.154, "5": 0.167, "6": 0.165}, "thermal_diffusivity_at_300_k_mm2_per_s": 0.123, "by_temperature_w_per_m_k": {"100 K": 0.143, "150 K": 0.154, "200 K": 0.159, "250 K": 0.162, "300 K": 0.163, "400 K": 0.165, "500 K": 0.165, "600 K": 0.166}}, "minimum_thermal_conductivity": {"method": "Cahill and Pohl's formula, for comparison, with the speeds of sound from Voigt's averages of VASP's r²SCAN+rVV10 elastic constants. For those a learned potential proposed how the ions follow a strain.", "known_error": "It reads high. For about 35 chalcogenides, the value at 300 K was a median 1.3 times the measured one, and 1.1 to 2.1 for eight in ten. Such cells' Young's moduli average about 14% under the measured ones, so the speeds are probably a little low.", "longitudinal_and_transverse_speeds_km_per_s": [2.33, 1.29], "at_300_k_w_per_m_k": 0.28, "at_high_temperature_w_per_m_k": 0.29}, "thermodynamics": {"method": "Our harmonic sums over the same r²SCAN+rVV10 modes of our DFT code, at constant volume.", "known_error": "They weren't checked against measurements. They leave out anharmonicity, expansion, the glass transition and the configurational entropy.", "heat_capacity_j_per_g_k": {"100 K": 0.219, "150 K": 0.265, "200 K": 0.288, "250 K": 0.3, "300 K": 0.308, "400 K": 0.315, "500 K": 0.319, "600 K": 0.321}, "vibrational_entropy_at_300_k_j_per_k_and_mole_of_atoms": 39.6, "zero_point_energy_mev_per_atom": 28.1}, "vibrations": {"method": "Our sums over the same harmonic r²SCAN+rVV10 modes and Allen–Feldman diffusivities of our DFT code, with the cells pooled. A participation ratio is 1 where all atoms share a mode's energy equally.", "known_error": "They weren't checked against measurements. In four cells of various glasses, VASP's wavenumbers agreed within about 5 cm⁻¹ (root mean square). So small a cell describes the lowest band poorly, and overstates a localised mode's participation ratio.", "columns": ["per cent of the modes", "their mean diffusivity in mm²/s", "per cent of the conductivity at 300 K", "their mean participation ratio at Γ", "per cent of the infrared intensity at Γ, by the Born charges of every cell"], "by_wavenumber_per_cm": {"0 to 20": [2.0, 0.517, 8.9, 0.37, 0.1], "20 to 40": [7.1, 0.323, 19.8, 0.45, 0.5], "40 to 60": [9.4, 0.238, 19.2, 0.46, 1.2], "60 to 80": [10.9, 0.179, 16.7, 0.47, 2.1], "80 to 100": [10.4, 0.137, 12.1, 0.46, 3.1], "100 to 120": [8.3, 0.11, 7.7, 0.44, 2.8], "120 to 140": [5.2, 0.08, 3.5, 0.32, 2.6], "140 to 160": [3.2, 0.033, 0.9, 0.17, 4.4], "160 to 180": [2.9, 0.022, 0.5, 0.13, 5.6], "180 to 200": [5.9, 0.033, 1.6, 0.17, 8.4], "200 to 220": [6.1, 0.028, 1.4, 0.15, 9.7], "220 to 240": [4.3, 0.028, 0.9, 0.13, 12.6], "240 to 260": [6.4, 0.046, 2.3, 0.19, 18.0], "260 to 280": [5.8, 0.044, 1.9, 0.18, 12.1], "280 to 300": [6.0, 0.038, 1.7, 0.17, 8.4], "300 to 320": [5.0, 0.03, 1.1, 0.13, 7.0], "320 to 340": [0.9, 0.009, 0.1, 0.05, 1.3]}}, "dielectric_response": {"method": "Perturbation theory in r²SCAN+rVV10 by our DFT code, on one shifted k-point, with the ions' part from the harmonic modes at Γ. One soft mode can dominate that part in a cell, so these are medians over every cell.", "known_error": "These weren't checked against measurements, and defect levels in a quenched cell's gap can inflate them. In 99 chalcogenide cells the electronic constant was a median 6% above that of a method in VASP, and the static one 9%. In cell 5, the program warned that the k-points may be too few for this response.", "electronic_dielectric_constant": 7.26, "static_dielectric_constant": 11.1, "mean_born_charges_e": {"As": 0.95, "Ge": 2.23, "Se": -1.38}}, "run_times": ["r²SCAN+rVV10 relaxation, perturbation theory with a field and Allen–Feldman sums in our DFT code, 6 runs (99 to 101 atoms): 1,032 to 1,208 s each on 16 vCPUs (AMD EPYC)."]}